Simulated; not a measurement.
{"formula": "Cu7Zn2Al2", "space_group": "Imm2", "property": "orbital make-up of the electronic states", "method": {"name": "r²SCAN, with Löwdin's projections of the states", "program": "our DFT code", "known_error": "In our tests on 61 crystals, our DFT code and VASP agreed within 0.05 eV on a centre and 1 point on a share nine times in ten, but another choice of orbitals often changes a share by 10 to 60% of itself, and typically moves a centre by 0.1 eV, or by 0.3 for an early metal's d and 0.7 for a metal's p."}, "notes": ["Our DFT code projects the states on free atoms' orbitals, made orthogonal by Löwdin's method, and our own script averages over energy, so counts and shares are approximate.", "A shell's centre is the mean energy of the middle 80% of its filled states, over all its element's atoms, and its marks are the means around their 10% and 90% points. Its count includes its share of the bonds, so a formally empty shell has one too.", "In our tests against measurement (in arXiv:1505.05245 and arXiv:2007.11150), r²SCAN put the d states of Zn and Cd 1.6 to 3.2 eV too high.", "Energies are from the Fermi level, and states are counted down to −12 eV, or −17 for Zn 3d and Al 3p. A shell may have gaps between its marks, so its centre is a mean and needn't be a level. Weight in a distant band can pull a mark far out, and the centre too.", "Densities of states are of both spins, and are converged to about 5%, except beside narrow peaks and in dips. Those at the Fermi level are averaged over about 0.1 eV, so beside a steep edge they take in its tail."], "caution": "Some of these results are doubtful; see the notes after them.", "structure": {"cell": {"a": 4.087, "b": 10.071, "c": 6.822}, "sites": [["Cu", "2a", 0, 0, 0], ["Cu", "4d", 0, 0.1336, 0.3168], ["Cu", "4d", 0, 0.3564, 0.6109], ["Cu", "4d", 0, 0.3764, 0.2588], ["Zn", "2a", 0, 0, 0.6402], ["Zn", "2b", 0, 0.5, 0.918], ["Al", "4d", 0, 0.2381, 0.9405]], "relaxed_in": "r²SCAN", "starting_structure": "a calculated one from the Alexandria database"}, "values": {"filled_shells": {"Cu 3d": {"electrons_per_atom": 9.8, "centre_eV": -3.36, "lower_mark_eV": -4.6, "upper_mark_eV": -2.3}, "Zn 3d": {"electrons_per_atom": 10.0, "centre_eV": -7.77, "lower_mark_eV": -8.2, "upper_mark_eV": -7.1}, "Al 3p": {"electrons_per_atom": 3.0, "centre_eV": -3.69, "lower_mark_eV": -7.5, "upper_mark_eV": -0.6}}, "states_at_the_fermi_level_per_eV_per_atom": 0.26, "mean_states_per_eV_per_atom_in_ranges_from_the_fermi_level": {"−1.5 to 0 eV": 0.34, "−0.3 to 0 eV": 0.28, "0 to 0.3 eV": 0.23, "0 to 1.5 eV": 0.2}, "shares_at_the_fermi_level_percent": {"Al 3p": 34, "Cu 3d": 21, "Zn 3d": 1, "the rest": 44}, "states_at_the_fermi_level_per_eV_per_atom_of_its_element": {"Cu 3d": 0.087, "Zn 3d": 0.009, "Al 3p": 0.48}}, "ground_state": {"method": "r²SCAN", "program": "our DFT code", "energy_above_hull_meV_per_atom": 78, "magnetic_order": "none"}, "notes_on_the_results": {"notes": ["Within 1.5 eV of the Fermi level the density of states, per eV and atom and averaged over about 0.1 eV, is highest (0.42) at the lower end of that range. Within 1.5 eV of the Fermi level it is lowest (0.18) at +1.30 eV.", "The rest of the states lies in shells that aren't named, such as most elements' outer s, or in no orbital, as between the atoms. At the Fermi level it is so large that the named shells are a poor description. Most metals' empty p shells aren't projected on, so their neighbours' counts and shares take in part of that weight."]}, "run_times": {"this_property": ["Our DFT code, r²SCAN single point with density of states (11 atoms, 10×10×10 k-mesh, 19×19×19 k-mesh for the density of states): 1.9 min on 16 vCPUs (AMD EPYC)."]}}